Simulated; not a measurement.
{"formula": "RbCO2N4", "space_group": "C2/c", "property": "refractive index and optical absorption", "method": {"name": "r²SCAN by independent particles, moved to HSE06's gap, without excitons, local fields, phonons or spin–orbit coupling", "program": "dft", "known_error": "In our tests on 54 crystals with direct gaps over 1.2 eV, it missed the refractive index measured below the gap by 3% on average, while Abbe numbers were about a quarter too high, and absorption near the edge was often only half the measured."}, "notes": ["Local fields, which are strong in a molecule or a molecular ion, would lower the index most along its bonds, and can halve the birefringence, though they hardly changed a carbonate's.", "The onsets share the error of HSE06's gap. In our tests on 150 semiconductors to which it gave 1 to 4 eV, HSE06 missed the measured gap by 0.3 eV on average, and was up to about 1 eV too narrow in ionic ones.", "The remaining notes are on the crystal's structure and ground state.", "The gap in r²SCAN is typically 20 to 30% too narrow, by our tests."], "values": {"refractive_index_at_long_wavelengths": 1.86, "electronic_permittivity": 3.46, "refractive_index_at_589_nm": 2.01, "refractive_index_at_589_nm_by_polarisation": {"along c": 1.56, "along b": 1.93, "perpendicular to the bc plane": 2.44}, "birefringence_at_long_wavelengths": 0.705, "birefringence_at_589_nm": 0.878, "abbe_number": null, "onset_of_direct_absorption_at_1_per_μm_eV": 2.48, "onset_above_band_gap_eV": 0.0, "onset_of_direct_absorption_at_10_per_μm_eV": 3.37, "direct_absorption_at_589_nm_per_μm": 0, "efficiency_of_an_ideal_solar_cell_0.5_μm_thick_by_direct_absorption_percent": 12.7}, "structure": {"cell": {"a": 9.128, "b": 11.574, "c": 9.222, "beta": 110.91}, "sites": [["Rb", "4e", 0, 0.043, 0.25], ["Rb", "4e", 0, 0.4545, 0.25], ["C", "8f", 0.0996, 0.233, 0.9559], ["O", "8f", 0.1415, 0.3823, 0.584], ["O", "8f", 0.1974, 0.2565, 0.3076], ["N", "8f", 0.0542, 0.1995, 0.5959], ["N", "8f", 0.1513, 0.3395, 0.9378], ["N", "8f", 0.1652, 0.2786, 0.624], ["N", "8f", 0.1976, 0.1437, 0.0178]], "relaxed_in": "r²SCAN", "starting_structure": "a measured one from the Crystallography Open Database"}, "ground_state": {"method": "r²SCAN", "program": "dft", "energy_above_hull_meV_per_atom": 682, "magnetic_order": "none"}, "notes_on_the_results": {"notes": ["Every transition is moved up by 0.86 eV, which makes the least direct gap 2.48 eV, as in HSE06. That is also its band gap.", "The transition across r²SCAN's least direct gap, at Γ, is weak: its Kane energy 2|p|²/m is 0.03 eV, as a mean over polarisations. The first transition at that point whose mean Kane energy is 1 eV or more lies 1.11 eV higher.", "Some polarisation reaches 1 per μm at 2.48 eV, and at 2.68 eV all of them do, a spread of 0.20 eV. The first polarisation lies nearly perpendicular to the ab plane and the last nearly perpendicular to the ab plane, 10° apart.", "Up to 9 eV, the mean ε₂, smoothed, has 7 peaks, of which the lowest in energy and the most prominent are 0.71 at 2.7 eV, 8.7 at 3.8 eV, 2.6 at 7.0 eV and 1.1 at 7.9 eV.", "The mean index rises by 0.1680 from 656 to 486 nm, for an Abbe number of 6.0, which doesn't count, since the crystal absorbs at or near those wavelengths.", "Sunlight (AM1.5G) offers 6.5 mA/cm² above the band gap of 2.48 eV, of which a film 500 nm thick on a mirror, with no reflection at its front, absorbs 6.3. With only the radiative loss of a perfect absorber with that gap, a film's efficiency would be 12.7%."]}, "run_times": {"this_property": ["HSE06 single point with band energies (32 atoms, 3×3×3 k-mesh, bands at 5 k-points): 55 s on 16 vCPUs (AMD EPYC).", "r²SCAN single point with independent-particle optics, 2 runs (32 atoms, 45 k-points): 13 s (1 k-point for the optics, 46 empty bands) and 5.5 min (97 empty bands) on 16 vCPUs (AMD EPYC).", "Together these used 1.8 vCPU-hours."]}}